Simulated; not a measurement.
{"formula": "KZnSb", "space_group": "P-6m2", "property": "orbital make-up of the electronic states", "method": {"name": "r²SCAN+rVV10, with Löwdin's projections of the states", "program": "our DFT code", "known_error": "In our tests on 61 crystals, our DFT code and VASP agreed within 0.05 eV on a centre and 1 point on a share nine times in ten, but another choice of orbitals often changes a share by 10 to 60% of itself, and typically moves a centre by 0.1 eV, or by 0.3 for an early metal's d and 0.7 for a metal's p."}, "notes": ["Our DFT code projects the states on free atoms' orbitals, made orthogonal by Löwdin's method, and our own script averages over energy, so counts and shares are approximate.", "A shell's centre is the mean energy of the middle 80% of its filled states, over all its element's atoms, and its marks are the means around their 10% and 90% points. Its count includes its share of the bonds, so a formally empty shell has one too.", "In our tests against measurement (in arXiv:1505.05245 and arXiv:2007.11150), r²SCAN put the d states of Zn and Cd 1.6 to 3.2 eV too high.", "Energies are from the valence-band top, and states are counted down to −17 eV. A shell may have gaps between its marks, so its centre is a mean and needn't be a level. Weight in a distant band can pull a mark far out, and the centre too.", "The shares of the highest filled and the lowest empty state are means over any states that are degenerate with them. Those within 0.3 eV can differ, since a flatter band nearby can outweigh that state.", "These states are calculated without spin–orbit coupling, which would split Sb 5p.", "The remaining notes are on the crystal's structure and ground state.", "A real form can lie above another if it is made at high pressure or temperature. DFT can also misrank two forms, as r²SCAN puts rutile above anatase, and hcp Co above bcc.", "Without spin–orbit coupling, a narrow gap in r²SCAN+rVV10 of a compound of Sb, Te, Hg or Tl can be too wide as well as too narrow.", "With spin–orbit coupling a gap in r²SCAN+rVV10 is usually too narrow, so it needn't be nearer the real one than the gap without."], "caution": "Some of these results are doubtful; see the notes after them.", "structure": {"cell": {"a": 4.493, "c": 5.282}, "sites": [["K", "1a", 0, 0, 0], ["Zn", "1d", "1/3", "2/3", 0.5], ["Sb", "1f", "2/3", "1/3", 0.5]], "relaxed_in": "r²SCAN+rVV10", "starting_structure": "a calculated one from the Materials Project"}, "values": {"filled_shells": {"K 3p": {"electrons_per_atom": 6.0, "centre_eV": -14.67, "lower_mark_eV": -14.7, "upper_mark_eV": -14.6}, "Zn 3d": {"electrons_per_atom": 10.0, "centre_eV": -7.33, "lower_mark_eV": -7.4, "upper_mark_eV": -7.1}, "Sb 5s": {"electrons_per_atom": 1.8, "centre_eV": -9.09, "lower_mark_eV": -9.9, "upper_mark_eV": -5.2}, "Sb 5p": {"electrons_per_atom": 4.6, "centre_eV": -1.98, "lower_mark_eV": -4.8, "upper_mark_eV": -0.7}}, "shares_within_0.3_eV_of_the_valence_band_top_percent": {"Sb 5p": 87, "Zn 3d": 3, "the rest": 10}, "shares_within_0.3_eV_of_the_conduction_band_bottom_percent": {"Sb 5p": 3, "Sb 5s": 1, "the rest": 96}, "shares_of_the_highest_filled_state_percent": {"Sb 5p": 88, "Zn 3d": 4, "the rest": 8}, "shares_of_the_lowest_empty_state_percent": {"the rest": 100}}, "ground_state": {"method": "r²SCAN+rVV10", "program": "our DFT code", "energy_above_hull_meV_per_atom": 13, "magnetic_order": "none"}, "notes_on_the_results": {"notes": ["The highest energy at which K 3p holds most of the states is −14.63 eV, and the next band begins 4.40 eV above that.", "The rest of the states lies in shells that aren't named, such as most elements' outer s, or in no orbital, as between the atoms. At the conduction-band bottom it is so large that the named shells are a poor description. Most metals' empty p shells aren't projected on, so their neighbours' counts and shares take in part of that weight.", "The remaining notes are on the crystal's structure and ground state.", "The crystal lies 13 meV per atom above another structure of this formula, a measured one (COD 7221375) in space group P6_3/mmc."]}, "run_times": {"this_property": ["Our DFT code, r²SCAN+rVV10 single point with density of states (3 atoms, 384 k-points, 2,156-point k-mesh for the density of states): 17 s on 4 vCPUs (AMD EPYC)."]}}